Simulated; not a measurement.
{"formula": "Na2Ni(SeO4)2·2H2O", "space_group": "P-1", "property": "magnetic ordering temperature, exchange couplings and magnons", "method": {"name": "r²SCAN+U (U = 2.4 eV on Ni) fit to collinear orders' energies, with a classical Monte Carlo", "program": "The DFT code and UppASD 6.0.2", "known_error": "On oxides and fluorides with a U it was mostly too low, and came within a quarter of the measured ordering temperature for 7 of 9 in our first test but only 1 of 11 in a second, where it gave 0.1 to 2 times the measured one, and it was far too high for a ferromagnetic iodide."}, "notes": ["The couplings are from the energies of collinear orders, with the relaxed crystal held. 14 runs were made, in cells of up to 38 atoms. The k-meshes have 24 to 36 points.", "They are fitted to E = −Σ J e·e over pairs of unit vectors, so a positive J favours parallel spins. There are 7 couplings, out to 8.3 Å, which take in those of longer bonds. They have as many terms as there are energies, so nothing tests the fit.", "The magnons are from linear spin-wave theory without anisotropy.", "The Curie–Weiss temperature is much rougher than an ordering temperature, and can have the wrong sign where couplings compete.", "A coupling's neighbours are the number of such pairs that an atom of its first site has, on average.", "With the same couplings, quantum spins S would have mean-field and Curie–Weiss temperatures (S + 1)/S times as large as these classical ones.", "With a U the couplings and magnons may still be too strong. Classical spins order too low, which can hide that in the temperature.", "The remaining notes are on the crystal's structure and ground state.", "In our tests on oxides of divalent Mn or Ni, the gap in r²SCAN with a U was mostly too narrow, by up to 1.8 eV.", "r²SCAN+U can choose the wrong magnetic order, or give one to a crystal that really has none."], "values": {"neel_temperature_K": null, "mean_field_temperature_K": 3.9, "curie_weiss_temperature_K": -4.0, "model_keeps_the_order": true, "magnon_bandwidth_meV": 1.1, "fastest_magnon_speed_km_per_s": 0.83, "slowest_magnon_speed_km_per_s": 0.04, "mean_spins_with_what_they_induce_μB": {"Ni": 2.0}, "chief_couplings": [{"pair": "Ni–Ni", "distance_Å": 5.49, "neighbours": 2, "spins": "opposed", "J_meV": -0.48}, {"pair": "Ni–Ni", "distance_Å": 5.92, "neighbours": 2, "spins": "parallel", "J_meV": 0.01}, {"pair": "Ni–Ni", "distance_Å": 6.76, "neighbours": 2, "spins": "opposed", "J_meV": 0.01}, {"pair": "Ni–Ni", "distance_Å": 7.15, "neighbours": 2, "spins": "opposed", "J_meV": -0.01}, {"pair": "Ni–Ni", "distance_Å": 7.61, "neighbours": 2, "spins": "parallel", "J_meV": -0.02}, {"pair": "Ni–Ni", "distance_Å": 7.69, "neighbours": 2, "spins": "opposed", "J_meV": -0.03}, {"pair": "Ni–Ni", "distance_Å": 8.33, "neighbours": 2, "spins": "parallel", "J_meV": 0.0}]}, "structure": {"cell": {"a": 5.49, "b": 5.918, "c": 7.148, "alpha": 108.65, "beta": 98.62, "gamma": 107.43}, "sites": [["Na", "2i", 0.3408, 0.7164, 0.2499], ["Ni", "1a", 0, 0, 0], ["H", "2i", 0.0835, 0.1523, 0.7053], ["H", "2i", 0.1385, 0.1245, 0.3886], ["Se", "2i", 0.3313, 0.669, 0.761], ["O", "2i", 0.0704, 0.9602, 0.2699], ["O", "2i", 0.0819, 0.6661, 0.8685], ["O", "2i", 0.2849, 0.367, 0.6285], ["O", "2i", 0.3504, 0.834, 0.617], ["O", "2i", 0.3956, 0.226, 0.0494]], "relaxed_in": "r²SCAN+U (U = 2.4 eV on Ni)", "starting_structure": "a measured one from the Crystallography Open Database"}, "ground_state": {"method": "r²SCAN+U", "program": "dft", "energy_above_hull_meV_per_atom": 0, "magnetic_order": "antiferromagnetic"}, "notes_on_the_results": {"notes": ["All of one atom's couplings add up to: Ni +1.01 meV. In such a sum each counts as positive where it favours this order. In the model, parallel spins lie 1.0 meV per spin above this order, with the structure held.", "In the model this order is stable against every small turn, so no spiral, canting or other order lies lower.", "In a classical Monte Carlo (UppASD) it orders at 0.98 K, against 3.9 K in mean field. In one direction the order has next to no stiffness, so the Monte Carlo's figure depends much on the shape of the sample that was simulated, and isn't given as a value."]}, "run_times": {"this_property": ["r²SCAN+U single point, 14 runs (38 atoms, spin-polarised): from 11 s (24 k-points) to 20 s (30 k-points) on 16 vCPUs, summing to 3.6 min.", "UppASD, classical Heisenberg Monte Carlo temperature scan with the model's ground state and spin waves (2 spins and 14 couplings per cell, supercells of some thousands of spins): 18 s on 16 vCPUs (AMD EPYC).", "Together these used 62 vCPU-minutes."]}}